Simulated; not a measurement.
{"formula": "RbCdCl3", "space_group": "Pnma", "property": "point defect", "of": {"defect": "Cd vacancy"}, "method": {"name": "r²SCAN+rVV10 supercell at one k-point, searched from several starting structures in PBEsol, corrected for its size, and set against HSE06's band edges", "program": "VASP 6.6.1, with our DFT code for the band edges and the permittivity, and pydefect 0.10.1 for the correction", "known_error": "This sort of defect wasn't checked systematically, but donors' levels deeper than 0.1 eV were 0.4 eV from measured ones on average, and anion vacancies' 0.6 eV, and localised holes were up to 0.8 eV too deep; formation energies were 0.5 eV off for Schottky and Frenkel pairs, nearly all in halides, and a like calculation of neutral oxygen vacancies was 0.8 eV off."}, "notes": ["Charges from +2 to −2 were calculated, in a supercell of 60 atoms whose images lie 9.7 Å apart. There, at one mean-value k-point, away from Γ, VASP relaxed 44 defect structures with PBEsol, and then, with r²SCAN+rVV10, the best at each charge that the defect held. A relaxation stops, often at its first step in the second functional, once it is predicted to gain under 4 meV more in the first or 8 meV in the second, and that gain is counted. One that runs out of steps may have up to 50 meV left. The size correction (after Kumagai and Oba) uses a static permittivity of 5.5 to 7.6 by axis.", "At a charge of 0 or above, the vacancy's holes can bond the anions around it in many ways. So further starting structures brought those anions together, or moved one towards the empty site. The most promising new structures, if any, were also relaxed in r²SCAN+rVV10, and count where it finds them clearly lower. A still lower one isn't ruled out.", "The remaining notes are on the crystal's structure and ground state.", "The gap of a halide in r²SCAN+rVV10 is typically 25 to 35% too narrow, by our tests."], "caution": "Some of these results are doubtful; see the notes after them.", "structure": {"cell": {"a": 8.882, "b": 4.017, "c": 14.893}, "sites": [["Rb", "4c", 0.0745, 0.25, 0.1736], ["Cd", "4c", 0.334, 0.25, 0.9434], ["Cl", "4c", 0.2125, 0.25, 0.7909], ["Cl", "4c", 0.331, 0.25, 0.5043], ["Cl", "4c", 0.4737, 0.25, 0.1012]], "relaxed_in": "r²SCAN+rVV10", "starting_structure": "a measured one from the Crystallography Open Database"}, "values": {"host_band_gap_eV": 5.12, "stable_charges": [2, 1, 0, -1, -2], "transition_levels": [{"charges": "+2/+1", "above_valence_band_eV": 0.57, "below_conduction_band_eV": 4.55}, {"charges": "+1/0", "above_valence_band_eV": 0.66, "below_conduction_band_eV": 4.46}, {"charges": "0/-1", "above_valence_band_eV": null, "below_conduction_band_eV": null}, {"charges": "-1/-2", "above_valence_band_eV": 2.79, "below_conduction_band_eV": 2.33, "kind": "hole localised at the defect"}], "formation_energy_with_fermi_level_at_valence_band_top_eV": {"+2": 1.81, "+1": 2.38, "0": 3.04, "-1": 4.14, "-2": 6.92}, "formation_energy_with_fermi_level_in_mid_gap_eV": 1.58, "growth_for_these_energies": {"favours_the_defect": "most", "chemical_potentials_from_elements_at_0_K_eV": {"Cd": -2.12}, "in_equilibrium_with": ["Cl₂ gas at 1000 K and 1 bar", "solid Rb₄CdCl₆ from the Materials Project"]}, "opposite_growth": {"chemical_potentials_from_elements_at_0_K_eV": {"Cd": 0.0}, "in_equilibrium_with": ["elemental Cd"], "adds_to_formation_energy_eV": 2.12}, "unpaired_electrons": {"+2": 0, "+1": 1, "0": 0, "-1": 1, "-2": 0}, "capture_of_a_carrier": {"charge_before": -1, "captures": "electron", "zero_phonon_line_eV": 2.33, "relaxation_energy_eV": 1.54, "mean_phonon_energy_meV": 24, "huang_rhys_factor": 65.2, "classical_barrier_to_nonradiative_capture_eV": 0.1, "emission_peak_if_radiative_eV": 0.79, "emission_width_at_300_K_eV": 0.69}}, "ground_state": {"method": "r²SCAN+rVV10", "program": "our DFT code", "energy_above_hull_meV_per_atom": 0, "magnetic_order": "none"}, "notes_on_the_results": {"notes": ["Aligned by the mean electrostatic potential, HSE06's valence-band top lies 0.54 eV below r²SCAN+rVV10's, and its conduction-band bottom 0.26 eV above r²SCAN+rVV10's, whose gap is 4.31 eV with the supercell's settings. Unless it is said below, a deep level stays put while those edges move, so its depth changes by that edge's shift.", "The level (0/−1) isn't settled, since if the localised hole comes out too deep, it comes out too near the valence band. The crossing (0/−2) doesn't depend on that, and lies 1.94 eV above the valence-band top. At the level (−1/−2) the hole is localised on a pair of Cl that were 4.14 Å apart. Its energy is taken from the orbital that it empties, in the distorted cell with that orbital filled, since r²SCAN would spread it out, and moves with the valence-band top from r²SCAN to HSE06.", "At a charge of −2, its 6 nearest Cl (at first 2.52 to 2.72 Å away) move by 0.1 to 0.4 Å outwards. At a charge of 0, one Cl atom nearby moves 2.7 Å, into the empty site, and then has 2 Cl at 2.28 Å. At a charge of +1, with one unpaired electron and 90% of the atoms' spin on two Cl, one Cl atom nearby moves 2.2 Å, into the empty site, and then has 2 Cl at 2.26 to 2.36 Å. At a charge of +2, one Cl atom nearby moves 2.2 Å, into the empty site, and then has 2 Cl at 2.30 to 2.33 Å, while 2 other Cl atoms move 1.2 to 1.3 Å away from the site, and 6 atoms have between them formed 4 Cl–Cl bonds of 2.24 to 2.43 Å. At a charge of −1 the defect has the localised hole. It is shared by two Cl, which close from 4.14 to 2.78 Å and hold 60% and 35% of its orbital.", "At a charge of −1 the defect can capture an electron from the conduction-band bottom, which frees 2.33 eV. The atoms then move, by 7.7 amu^½ Å in mass-weighted distance, and give 1.54 eV to phonons, so the emission peaks at 0.79 eV. Of that relaxation, 0.27 eV is the correction for the cell's size, mostly for the ions' polarisation beyond it. The motion and its forces are only those within the cell. By the forces that set off that motion, the phonons' mean energy is 24 meV, and so the Huang–Rhys factor is 65. That makes the band 0.45 eV wide at half its height in the cold, and 0.69 eV at 300 K. The two states' parabolas cross 0.10 eV up, which is the classical barrier to capture without light. Any error in HSE06's gap passes into these energies. Stiff modes rule the phonons' mean energy, so the Huang–Rhys factor is a lower bound. The electron is taken from its band's edge, though by this method it first traps itself in this crystal, by 0.42 eV, which would lower the zero-phonon line by as much. In our tests in GaN, this method's emission peaks were 0.15 to 0.9 eV too low.", "By this method a hole also traps itself in the perfect crystal, by 0.77 eV, so no more than the rest of its depth binds it to the defect.", "These numbers aren't settled, and are only for information. Counted from the valence-band top, the runs put the level (0/−1) at 1.10 eV.", "Cl₂ is taken as no richer than at 1000 K and 1 bar, and all else is at 0 K. With the Fermi level less than 1.66 eV below the conduction-band bottom its energy is below zero, so it would form until it had pushed the Fermi level back.", "By this method, the last hole at a charge of +2 and +1 is bound hardly more deeply, if at all, than one that traps itself in the perfect crystal, which gains 0.77 eV with its self-interaction avoided. So it may belong or pass to the host, and those charges may not be stable. The charge +1 is stable by only 0.05 eV, which is within this method's error, so it may not be stable at all. Only the nearest neighbours are listed, so longer bonds may be left out. HSE06 often makes so wide a gap too narrow, by a few tenths of an eV or, in the widest, by over 2 eV, so levels may lie further from one edge or both than is given, and one just inside the true gap may be missed. The edges' error also passes into the formation energies of charged states, and of those with a shallow or localised carrier.", "The remaining notes are on the crystal's structure and ground state.", "Learned potentials relaxed some other structures of this formula and put them higher, and DFT didn't calculate them, so one may still be lower."]}, "run_times": {"this_property": ["Our DFT code, r²SCAN single point, 2 runs (20 atoms): 18 s (20 k-points) and 30 s (84 k-points) on 4 vCPUs (AMD EPYC).", "Our DFT code, r²SCAN single point with band energies, 2 runs (20 atoms, 20 k-points): 10 s (bands at 22 k-points) and 18 s (bands at 61 k-points) on 16 vCPUs (AMD EPYC).", "Our DFT code, HSE06 single point with band energies (20 atoms, 18 k-points, bands at 2 k-points): 2.5 min on 16 vCPUs (AMD EPYC).", "Our DFT code, r²SCAN single point with band energies (20 atoms, 32 k-points, bands at 4 k-points): 23 s on 4 vCPUs (AMD EPYC).", "Our DFT code, r²SCAN DFPT Γ-point phonons, permittivity and Born charges with their ground state (20 atoms, 20 k-points, further k-points of its own for the field's response): 61 s on 16 vCPUs (AMD EPYC).", "pydefect, finite-size charge corrections, 42 runs: 2 to 8 s each on 4 vCPUs, summing to 1.9 min.", "Its runs, timed or not, include those on the perfect crystal, and any on an element, but not those behind its hull of competing phases."]}}